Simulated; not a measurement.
{"formula": "Rb5SbO5", "space_group": "C2", "property": "orbital make-up of the electronic states", "method": {"name": "r²SCAN, with Löwdin's projections of the states", "program": "our DFT code", "known_error": "In our tests on 61 crystals, our DFT code and VASP agreed within 0.05 eV on a centre and 1 point on a share nine times in ten, but another choice of orbitals often changes a share by 10 to 60% of itself, and typically moves a centre by 0.1 eV, or by 0.3 for an early metal's d and 0.7 for a metal's p."}, "notes": ["Our DFT code projects the states on free atoms' orbitals, made orthogonal by Löwdin's method, and our own script averages over energy, so counts and shares are approximate.", "A shell's centre is the mean energy of the middle 80% of its filled states, over all its element's atoms, and its marks are the means around their 10% and 90% points. Its count includes its share of the bonds, so a formally empty shell has one too.", "What a shell has below the lowest energy that is counted, as in the 2s bands of N, O and F, is left out, so its count can be short.", "Energies are from the valence-band top, and states are counted down to −12 eV, or −17 for Rb 4p and Sb 5s. A shell may have gaps between its marks, so its centre is a mean and needn't be a level. Weight in a distant band can pull a mark far out, and the centre too.", "The shares of the highest filled and the lowest empty state are means over any states that are degenerate with them. Those within 0.3 eV can differ, since a flatter band nearby can outweigh that state.", "These states are calculated without spin–orbit coupling, which would split Rb 4p and Sb 5p.", "The remaining notes are on the crystal's structure and ground state.", "The gap in r²SCAN is typically 20 to 30% too narrow, by our tests."], "caution": "Some of these results are doubtful; see the notes after them.", "values": {"filled_shells": {"Rb 4p": {"electrons_per_atom": 5.9, "centre_eV": -10.69, "lower_mark_eV": -11.4, "upper_mark_eV": -10.2}, "Sb 5s": {"electrons_per_atom": 0.8, "centre_eV": -6.87, "lower_mark_eV": -7.2, "upper_mark_eV": -6.8}, "Sb 5p": {"electrons_per_atom": 1.2, "centre_eV": -3.43, "lower_mark_eV": -3.5, "upper_mark_eV": -3.2}, "O 2p": {"electrons_per_atom": 5.2, "centre_eV": -1.43, "lower_mark_eV": -4.0, "upper_mark_eV": -0.4}}, "shares_within_0.3_eV_of_the_valence_band_top_percent": {"O 2p": 96, "the rest": 4}, "shares_within_0.3_eV_of_the_conduction_band_bottom_percent": {"O 2p": 9, "Sb 5s": 2, "Sb 5p": 1, "the rest": 88}, "shares_of_the_highest_filled_state_percent": {"O 2p": 96, "the rest": 4}, "shares_of_the_lowest_empty_state_percent": {"O 2p": 7, "Sb 5s": 2, "Sb 5p": 1, "the rest": 91}}, "structure": {"cell": {"a": 11.802, "b": 5.932, "c": 7.21, "beta": 110.4}, "sites": [["Rb", "2a", 0, 0, 0], ["Rb", "4c", 0.161, 0.4294, 0.3258], ["Rb", "4c", 0.194, 0.4113, 0.8076], ["Sb", "2b", 0, 0.9385, 0.5], ["O", "2b", 0, 0.2632, 0.5], ["O", "4c", 0.1253, 0.8862, 0.3772], ["O", "4c", 0.1264, 0.8669, 0.7634]], "relaxed_in": "r²SCAN", "starting_structure": "a calculated one from the Open Quantum Materials Database"}, "ground_state": {"method": "r²SCAN", "program": "our DFT code", "energy_above_hull_meV_per_atom": 56, "magnetic_order": "none"}, "notes_on_the_results": {"notes": ["The highest energy at which Rb 4p holds most of the states is −10.03 eV, and the next band begins 3.10 eV above that.", "The rest of the states lies in shells that aren't named, such as most elements' outer s, or in no orbital, as between the atoms. At the conduction-band bottom it is so large that the named shells are a poor description. Most metals' empty p shells aren't projected on, so their neighbours' counts and shares take in part of that weight.", "The remaining notes are on the crystal's structure and ground state.", "The crystal lies 56 meV per atom above another structure of this formula, one built by analogy with a form of Na₅TaO₅, in space group C2/c."]}, "run_times": {"this_property": ["Our DFT code, r²SCAN single point with density of states (11 atoms, 100 k-points, 968-point k-mesh for the density of states): 34 s on 16 vCPUs (AMD EPYC)."]}}